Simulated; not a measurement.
{"formula": "TaMo2O8", "space_group": "Cm", "property": "effective masses", "method": {"name": "r²SCAN+U without spin–orbit coupling or phonons, as the bare bands' conductivity masses, averaged over each edge's carriers at 300 K", "program": "The DFT code and BoltzTraP2 26.3.1"}, "notes": ["A carrier's mass is the harmonic mean over directions.", "The distance to the next band is the least at one k-point, among the states within 0.1 eV of the edge.", "Spin–orbit coupling on its heavy atoms can change the masses markedly.", "The moments are held in their order, which a real crystal may have lost at 300 K. Another order, even of nearly the same energy, can halve or double a heavy mass.", "These masses can depend strongly on the U, and with the same U two codes differed by a quarter in one of our tests. Real carriers in such a crystal may hop as small polarons, which are left out.", "The remaining notes are on the crystal's structure and ground state.", "The gap in r²SCAN+U may be too narrow, but a U on Mo or W can also open a gap in a crystal that is really a metal.", "r²SCAN+U can choose the wrong magnetic order, or give one to a crystal that really has none.", "A U can give moments to a compound with one d electron that really has none, as it does the metal SrVO₃, and VO₂, whose ions really pair."], "caution": "Some of these results are doubtful; see the notes after them.", "structure": {"cell": {"a": 9.422, "b": 5.897, "c": 6.394, "beta": 96.23}, "sites": [["Ta", "2a", 0, 0, 0], ["Mo", "2a", 0.3616, 0, 0.3067], ["Mo", "2a", 0.6281, 0, 0.7107], ["O", "2a", 0.175, 0, 0.2405], ["O", "2a", 0.4055, 0, 0.5824], ["O", "2a", 0.6747, 0, 0.4629], ["O", "2a", 0.8196, 0, 0.8571], ["O", "4b", 0.0837, 0.2287, 0.8494], ["O", "4b", 0.4308, 0.2475, 0.1986]], "relaxed_in": "r²SCAN+U (U = 2.7 eV on Mo)", "starting_structure": "a calculated one from the Alexandria database"}, "values": {"electron_mass_mₑ": 1.5, "electron_masses_by_direction_mₑ": {"along b": 0.75, "at 40° from the normal to the ab plane": 2.1, "at 40° from a": 4.9}, "electron_density_of_states_mass_mₑ": 1.7, "effective_density_of_conduction_states_at_300_K_per_cm3": 5.5e+19, "distance_to_the_next_conduction_band_of_its_spin_eV": 0.03, "hole_mass_mₑ": 3.2, "hole_masses_by_direction_mₑ": {"at 8° from a": 2.0, "along b": 3.3, "at 8° from the normal to the ab plane": 7.4}, "hole_density_of_states_mass_mₑ": 3.0, "effective_density_of_valence_states_at_300_K_per_cm3": 1.3e+20, "distance_to_the_next_valence_band_of_its_spin_eV": 1.68}, "ground_state": {"method": "r²SCAN+U", "program": "dft", "energy_above_hull_meV_per_atom": 44, "magnetic_order": "antiferromagnetic"}, "notes_on_the_results": {"notes": ["The magnetic cell is twice as large as the crystal's primitive cell. That folds the bands, so the next band can be the same one, brought from another wavevector."], "on_the_method": {"known_error": "We have no test on magnets or on bands as narrow as its holes', whose masses depend strongly on the functional and the U, and whose real carriers often hop as small polarons."}}, "run_times": {"this_property": ["r²SCAN+U single point with band energies, 5 runs (22 atoms, 120 k-points, spin-polarised): from 1.9 min (bands at 253 k-points) to 5.2 min (bands at 320 k-points) on 16 vCPUs, summing to 17 min.", "BoltzTraP2, band interpolation and Boltzmann transport (22 atoms, 8 bands, 550 irreducible k-points): 4 s on 4 vCPUs (AMD EPYC).", "Together these used 4.4 vCPU-hours."]}}